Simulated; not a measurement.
{"formula": "BaBi2F8", "space_group": "C2/m", "property": "spin–orbit splittings at the band edges", "method": {"name": "r²SCAN with spin–orbit coupling", "program": "dft", "known_error": "In our tests on 11 semiconductors with no atom heavier than tellurium, r²SCAN's split-off energies were typically 5% under the measured ones (in Carrier and Wei, arXiv:cond-mat/0403409), while its gaps are usually too narrow, and its spin splittings have had only one test against measurement (Sakano et al., arXiv:1205.3005)."}, "notes": ["The bands, and so the gap, were made self-consistent with spin–orbit coupling, with no atom moved.", "The crystal has an inversion, which with time reversal keeps every level twofold, so no band's spins are split.", "Coordinates of k are in the reciprocal axes of the conventional cell.", "The remaining notes are on the crystal's structure and ground state.", "Without spin–orbit coupling, the gap in r²SCAN of a compound of Pb, Bi or Po can be far wider than the real one, as it is in PbTe and Bi₂Te₃.", "With spin–orbit coupling a gap in r²SCAN is usually too narrow, so it needn't be nearer the real one than the gap without."], "structure": {"cell": {"a": 7.189, "b": 10.806, "c": 4.374, "beta": 100.86}, "sites": [["Ba", "2a", 0, 0, 0], ["Bi", "4h", 0, 0.3235, 0.5], ["F", "4g", 0, 0.2511, 0], ["F", "4i", 0.3826, 0, 0.2082], ["F", "8j", 0.1857, 0.1365, 0.5649]], "relaxed_in": "r²SCAN", "starting_structure": "a calculated one, made by putting other elements into a structure from the Materials Project or the Crystallography Open Database and relaxing it with the learned potential PET-OMat"}, "values": {"r²SCAN_gap_without_the_coupling_eV": 4.87, "r²SCAN_gap_with_the_coupling_eV": 4.12, "valence_top_at": "near k = (0.39, 0, −0.52)", "conduction_bottom_at": "near k = (0.17, 1, −0.5)", "valence_spin_splitting_meV": 0, "valence_spin_splitting_coefficient_α_eV_Å": 0, "conduction_spin_splitting_meV": 0, "conduction_spin_splitting_coefficient_α_eV_Å": 0}, "ground_state": {"method": "r²SCAN", "program": "dft", "energy_above_hull_meV_per_atom": 4, "magnetic_order": "none"}, "notes_on_the_results": {"notes": ["Without the coupling, neither edge is a threefold level that lies clear of the other bands, so no split-off energy is given."]}, "run_times": {"this_property": ["r²SCAN+SOC single point with band energies (11 atoms, 72 k-points, with a search for the band edges over many further k-points): 12 s on 16 vCPUs (AMD EPYC)."]}}